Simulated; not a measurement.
{"formula": "V4O7", "space_group": "P-1", "property": "the gap in a hybrid made for molecules, with unscreened exchange at long range", "method": {"name": "a long-range corrected hybrid, starting from the crystal as relaxed in r²SCAN+U (U = 1 eV on V)", "program": "dft", "settings": {"hybrid": "CAM-B3LYP"}, "run_in": "CAM-B3LYP", "as_run": ["The DFT code calculated the crystal as relaxed in r²SCAN+U, with no atom moved and in its magnetic order, in CAM-B3LYP, which has 19% exact exchange at short range and 65% at long range, with parameters fitted to molecules."], "in_general": "CAM-B3LYP (Yanai et al., 2004) and LC-ωPBE (Vydrov and Scuseria, 2006) lack a crystal's screening. Spin–orbit coupling and zero-point motion are left out. Allowing for those, in our tests CAM-B3LYP's gaps were 1 to 3 eV too wide in semiconductors and main-group oxides, and LC-ωPBE's 4 to 5, reaching 5 and 7 with partly filled d shells. CAM-B3LYP was within about 1 eV in alkali halides and alkaline-earth fluorides. The DFT code gives the levels and the moments. Our own scripts find the band edges, taking levels between the k-mesh's points from a like hybrid of shorter range."}, "notes": ["The DFT code calculated the crystal as relaxed in r²SCAN+U, with no atom moved and in its magnetic order, in CAM-B3LYP, which has 19% exact exchange at short range and 65% at long range, with parameters fitted to molecules."], "values": {"band_gap_by_CAM-B3LYP_in_eV": 4.94}, "structure": {"cell": {"a": 5.553, "b": 6.854, "c": 6.966, "alpha": 63.31, "beta": 71.54, "gamma": 76.48}, "sites": [["V", "2i", 0.193, 0.0972, 0.2565], ["V", "2i", 0.1868, 0.102, 0.7542], ["V", "2i", 0.2754, 0.6319, 0.5925], ["V", "2i", 0.2776, 0.6259, 0.0893], ["O", "2i", 0.03, 0.1689, 0.0155], ["O", "2i", 0.0852, 0.4001, 0.2513], ["O", "2i", 0.1656, 0.7726, 0.302], ["O", "2i", 0.2008, 0.944, 0.5727], ["O", "2i", 0.3576, 0.3294, 0.5929], ["O", "2i", 0.4041, 0.525, 0.8496], ["O", "2i", 0.4528, 0.8902, 0.8708]], "relaxed_in": "r²SCAN+U (U = 1 eV on V)", "starting_structure": "a measured one from the Crystallography Open Database"}, "notes_on_the_results": {"notes": ["Band gap (CAM-B3LYP): 4.94 eV, indirect, from the zone-boundary point k = (0, 0, 0.5) to the zone-boundary point k = (0.5, 0, 0). Both edges belong to the majority spin. The least direct gap within one spin is 5.02 eV, at the zone-boundary point k = (0, 0, 0.5). r²SCAN+U's own gap is 0.28 eV, and its least direct gap within one spin is 0.40 eV. Here k is in the reciprocal axes of the conventional cell.", "Moments in CAM-B3LYP: V1 1.48 (1.43 before), V2 0.80 (0.89 before), V3 1.49 (1.43 before), V4 0.85 (0.96 before) μB, with a net moment of 6.00 μB per formula unit."]}, "run_times": {"this_calculation": ["CAM-B3LYP single point (22 atoms, 36 k-points, spin-polarised): 6.8 min on 16 vCPUs (AMD EPYC).", "The DFT code, double-range-separated hybrid single point with band energies (22 atoms, 36 k-points, bands at 7 k-points, spin-polarised): 10 min on 16 vCPUs (AMD EPYC).", "Together these used 4.5 vCPU-hours."]}}